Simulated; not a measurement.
{"material": "amorphous Si₆₉Al₂₀Zn₁₁ oxide", "family": "silicate glasses and oxynitrides", "design": {"base": "Si", "second": "Zn", "second_percent": 11, "third": "Al", "third_percent": 20, "fourth": null, "fourth_percent": 0, "nitrogen": 0}, "nominal_atomic_percent": {"Al": 7.17, "O": 64.16, "Si": 24.73, "Zn": 3.94}, "method": "One cell of this glass, which learned potentials quenched from the melt and DFT then relaxed. One cell's values scatter about the glass's. Springs kept the hot anions from pairing. So fast a quench leaves more disorder than a real glass has, and the composition may really crystallise or unmix. VASP then calculated the cells in r²SCAN+rVV10 at one k-point, without spin. A cell counts as relaxed if no force is over 0.15 eV/Å. A learned potential proposes how the ions follow a strain or a field, and directions in which it slides are pinned. That can leave one cell's modulus a fifth too high. The moduli are Voigt's averages, an upper bound. Neighbours are counted within 1.32 times the cation's usual distance to its three nearest anions, and their means are over the cations. The mean bond length averages each kind of bond's median. The formation energy is from the elements' crystals and molecules, whose runs had their own cutoff and k-meshes, with no correction. The electrons' responses are plain r²SCAN's. The spectrum is of independent electrons on a finer mesh, with the empty bands raised by HSE06's shift. Tauc's line is fitted where α is 30,000 to 200,000 per cm, and no gap is given where it ends well below the cells' lowest transitions. The index is at 633 nm, from ε∞ in a finite field, with that spectrum's dispersion.", "check_against_measurements": {"summary": "Against measurements on dense films and bulk glasses of oxides and oxynitrides, this method's mean error, and its root-mean-square error in a change, were: density 1% low and 5% (45 cases); Young's modulus 18% low and 21% (29 cases); index 1% high and 3% (34 cases); dielectric constant κ 3% low and 37% (76 cases); Tauc gap 13% low and 23% (31 cases, and 1 with no value). Over amorphous materials of all sorts, they were 1% high and 2% for 50 bond lengths, and 1% high and 13% for 53 coordination numbers. No formation energy or thermal conductivity was compared.", "properties": {"density": {"bar": "met", "least_change_taken_as_resolved": "12%"}, "Young's modulus": {"bar": "missed, with an error in a change of 21% (23% among films), against a bar of 11% and 64% for predicting no change", "least_change_taken_as_resolved": "26%"}, "refractive index": {"bar": "missed, with an error in a change of 4.1% among films, against a bar of 3.5% and 19% for predicting no change", "least_change_taken_as_resolved": "7%"}, "dielectric constant κ": {"bar": "missed, with an error in a change of 37% (45% among films), against a bar of 15% and 90% for predicting no change", "least_change_taken_as_resolved": "45%"}, "Tauc gap": {"bar": "missed, with an error in a change of 23%, against a bar of 9% and 39% for predicting no change", "least_change_taken_as_resolved": "26%"}, "mean bond length": {"bar": "missed, with an error in a change of 2.7% among films, against a bar of 2% and 22% for predicting no change", "least_change_taken_as_resolved": "4%"}, "mean coordination number": {"bar": "missed, with an error in a change of 13% (15% among films), against a bar of 10% and 69% for predicting no change", "least_change_taken_as_resolved": "17%"}}}, "atoms_in_the_cell": {"Al": 8, "O": 66, "Si": 25, "Zn": 4}, "density_g_per_cm3": 2.654, "youngs_modulus_gpa": 72.493, "mean_coordination": 4.054, "mean_bond_length_angstrom": 1.699, "formation_energy_ev_per_atom": -2.888, "bulk_modulus_gpa": 45.232, "shear_modulus_gpa": 29.4, "failures": [], "structure_from_the_learned_potential": {"cubic_cell_side_angstrom": 11.226, "positions_angstrom": {"Al": [[8.444, 1.138, 6.538], [10.551, 4.938, 0.053], [5.552, 5.17, 0.083], [10.372, 8.454, 4.667], [3.194, 5.881, 5.368], [4.89, 3.465, 5.939], [5.715, 1.815, 1.658], [10.956, 2.636, 5.429]], "O": [[8.869, 1.357, 8.251], [1.402, 1.29, 0.719], [3.484, 2.841, 9.262], [4.105, 4.493, 4.584], [5.246, 0.14, 2.001], [1.715, 5.229, 5.887], [11.163, 6.076, 7.564], [2.016, 4.816, 8.503], [9.066, 2.417, 5.422], [2.474, 3.432, 2.707], [9.902, 1.565, 0.63], [4.464, 1.842, 6.423], [7.149, 5.375, 10.239], [5.638, 1.496, 8.835], [5.815, 7.024, 0.227], [7.568, 10.12, 8.461], [7.829, 6.638, 2.621], [7.457, 1.705, 1.644], [7.885, 0.355, 10.621], [0.202, 1.092, 6.026], [3.518, 8.154, 10.845], [9.333, 10.853, 6.279], [0.29, 2.538, 9.93], [2.381, 10.232, 0.834], [6.805, 0.724, 6.482], [1.453, 11.192, 9.669], [4.255, 5.282, 1.954], [8.506, 6.473, 7.89], [6.629, 4.642, 1.407], [5.563, 8.357, 9.064], [0.113, 3.234, 3.851], [8.675, 4.925, 5.795], [7.667, 4.035, 8.094], [0.075, 7.458, 3.704], [5.695, 9.604, 0.074], [6.471, 8.633, 6.654], [1.827, 7.78, 1.699], [3.749, 0.635, 10.589], [9.847, 7.999, 6.312], [5.244, 2.592, 0.086], [4.999, 2.789, 2.885], [4.259, 4.475, 7.252], [10.021, 10.695, 9.529], [0.386, 10.104, 7.594], [2.731, 6.777, 3.872], [9.203, 5.125, 1.119], [0.251, 3.589, 1.077], [4.212, 8.826, 2.063], [0.872, 5.46, 2.472], [6.42, 5.99, 6.52], [9.284, 8.087, 0.141], [9.7, 4.492, 9.727], [6.582, 3.425, 5.437], [4.985, 10.577, 7.639], [7.943, 2.853, 10.52], [8.596, 8.632, 4.239], [6.088, 7.518, 4.31], [6.775, 9.136, 2.428], [10.11, 8.022, 8.927], [0.54, 8.979, 10.342], [4.173, 7.166, 6.056], [0.033, 3.568, 6.954], [0.076, 6.416, 10.847], [8.286, 4.063, 3.386], [4.383, 5.146, 9.949], [0.069, 9.879, 4.943]], "Si": [[7.969, 5.045, 2.134], [2.261, 0.244, 11.038], [8.558, 0.011, 9.215], [0.93, 3.874, 2.636], [8.057, 3.687, 4.919], [0.131, 2.135, 0.208], [6.092, 9.5, 8.061], [2.876, 8.743, 0.992], [5.733, 7.304, 5.921], [4.567, 1.916, 10.01], [8.093, 4.201, 9.689], [5.535, 9.865, 1.672], [1.355, 6.898, 2.981], [5.127, 8.238, 10.625], [7.398, 7.987, 3.361], [3.989, 3.997, 2.949], [0.292, 10.169, 9.229], [0.986, 4.903, 7.259], [10.607, 7.819, 10.489], [8.3, 1.643, 0.318], [7.768, 5.309, 7.082], [9.975, 7.106, 7.651], [3.593, 4.382, 8.753], [5.424, 0.926, 7.303], [11.029, 10.787, 6.22]], "Zn": [[8.285, 9.258, 6.195], [10.345, 2.797, 8.549], [4.41, 6.981, 2.793], [7.871, 6.937, 11.183]]}}, "structure_relaxed_by_dft": {"cubic_cell_side_angstrom": 11.184, "positions_angstrom": {"Al": [[8.41, 1.135, 6.513], [10.525, 4.91, 0.034], [5.502, 5.133, 0.13], [10.32, 8.42, 4.647], [3.17, 5.876, 5.334], [4.872, 3.464, 5.917], [5.712, 1.819, 1.66], [10.925, 2.628, 5.413]], "O": [[8.816, 1.359, 8.227], [1.436, 1.305, 0.709], [3.465, 2.832, 9.237], [4.094, 4.496, 4.562], [5.216, 0.151, 1.97], [1.698, 5.214, 5.854], [11.108, 6.063, 7.554], [2.001, 4.812, 8.476], [9.045, 2.415, 5.417], [2.469, 3.411, 2.692], [9.891, 1.52, 0.63], [4.434, 1.838, 6.383], [7.102, 5.34, 10.23], [5.639, 1.513, 8.792], [5.785, 6.994, 0.259], [7.537, 10.069, 8.432], [7.811, 6.623, 2.581], [7.451, 1.691, 1.671], [7.855, 0.324, 10.604], [0.231, 1.093, 6.005], [3.483, 8.101, 10.787], [9.315, 10.823, 6.265], [0.291, 2.543, 9.884], [2.38, 10.2, 0.827], [6.777, 0.701, 6.446], [1.47, 11.16, 9.622], [4.242, 5.247, 1.91], [8.453, 6.46, 7.898], [6.606, 4.604, 1.435], [5.533, 8.292, 9.015], [0.112, 3.221, 3.835], [8.655, 4.922, 5.801], [7.608, 4.013, 8.075], [0.055, 7.392, 3.71], [5.652, 9.564, 0.046], [6.426, 8.617, 6.61], [1.771, 7.769, 1.677], [3.776, 0.623, 10.544], [9.789, 7.97, 6.29], [5.237, 2.605, 0.094], [4.988, 2.766, 2.9], [4.251, 4.463, 7.236], [10.0, 10.67, 9.482], [0.411, 10.049, 7.555], [2.726, 6.751, 3.829], [9.183, 5.089, 1.104], [0.248, 3.566, 1.068], [4.183, 8.784, 2.038], [0.875, 5.437, 2.43], [6.389, 5.979, 6.486], [9.253, 8.057, 0.165], [9.657, 4.473, 9.677], [6.564, 3.425, 5.427], [4.946, 10.542, 7.63], [7.934, 2.821, 10.498], [8.554, 8.61, 4.218], [6.055, 7.471, 4.271], [6.74, 9.107, 2.398], [10.066, 8.023, 8.904], [0.555, 8.952, 10.314], [4.133, 7.158, 6.033], [0.022, 3.56, 6.93], [0.089, 6.388, 10.791], [8.296, 4.061, 3.391], [4.353, 5.136, 9.936], [0.078, 9.833, 4.907]], "Si": [[7.958, 5.019, 2.129], [2.282, 0.251, 10.987], [8.525, 0.006, 9.186], [0.927, 3.855, 2.614], [8.044, 3.686, 4.917], [0.146, 2.117, 0.2], [6.055, 9.457, 8.033], [2.844, 8.702, 0.973], [5.694, 7.286, 5.889], [4.569, 1.92, 9.971], [8.048, 4.176, 9.669], [5.496, 9.832, 1.644], [1.337, 6.874, 2.96], [5.094, 8.18, 10.576], [7.368, 7.963, 3.332], [3.98, 3.977, 2.934], [0.31, 10.13, 9.187], [0.971, 4.896, 7.233], [10.574, 7.797, 10.461], [8.286, 1.611, 0.337], [7.723, 5.298, 7.078], [9.92, 7.093, 7.638], [3.574, 4.378, 8.733], [5.396, 0.923, 7.267], [11.011, 10.743, 6.187]], "Zn": [[8.242, 9.247, 6.167], [10.289, 2.786, 8.508], [4.427, 6.951, 2.767], [7.837, 6.904, 11.168]]}}, "run_times": ["melt and quench on the learned potential PET-MAD-S 1.6 (with VASP's single points, to correct its pressure), 6 runs (98 to 103 atoms): 4,327 to 11,659 s each on 4 vCPUs (AMD EPYC, Intel Xeon).", "r²SCAN+rVV10 relaxation in VASP, 6 runs (98 to 103 atoms): 631 to 1,536 s each on 16 vCPUs (AMD EPYC, Intel Xeon).", "r²SCAN response to a field in VASP, 4 runs (98 to 103 atoms): 759 to 2,023 s each on 16 vCPUs (AMD EPYC, Intel Xeon).", "r²SCAN+rVV10 force constants in VASP, 4 runs (98 to 103 atoms): 1,017 to 1,983 s each on 16 vCPUs (AMD EPYC).", "r²SCAN+rVV10 elastic constants in VASP, 6 runs (98 to 103 atoms): 1,536 to 3,254 s each on 16 vCPUs (AMD EPYC, Intel Xeon).", "HSE06 levels in VASP, 4 runs (98 to 103 atoms): 147 to 299 s each on 16 vCPUs (AMD EPYC, Intel Xeon).", "r²SCAN optical spectrum in VASP, 4 runs (98 to 103 atoms): 464 to 904 s each on 16 vCPUs (AMD EPYC, Intel Xeon).", "r²SCAN response to a field in VASP (again, by damped steps, as the Born charges had missed their sum rule) (98 atoms): 2,272 s on 16 vCPUs (AMD EPYC)."]}